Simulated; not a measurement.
{"material": "amorphous Ti₄₃Sr₂₃Mg₂₀Hf₁₄ oxide", "family": "amorphous high-κ oxides", "design": {"base": "Ti", "second": "Sr", "second_percent": 23, "third": "Hf", "third_percent": 14, "fourth": "Mg", "fourth_percent": 20, "nitrogen": 0}, "nominal_atomic_percent": {"Hf": 5.45, "Mg": 7.78, "O": 61.09, "Sr": 8.95, "Ti": 16.73}, "method": "One cell of this glass, which learned potentials quenched from the melt and DFT then relaxed. One cell's values scatter about the glass's. Springs kept the hot anions from pairing. So fast a quench leaves more disorder than a real glass has, and the composition may really crystallise or unmix. VASP then calculated the cells in r²SCAN+rVV10 at one k-point, without spin. A cell counts as relaxed if no force is over 0.15 eV/Å. A learned potential proposes how the ions follow a strain or a field, and directions in which it slides are pinned. That can leave one cell's modulus a fifth too high. The moduli are Voigt's averages, an upper bound. Neighbours are counted within 1.32 times the cation's usual distance to its three nearest anions, and their means are over the cations. The mean bond length averages each kind of bond's median. The formation energy is from the elements' crystals and molecules, whose runs had their own cutoff and k-meshes, with no correction. The electrons' responses are plain r²SCAN's. The spectrum is of independent electrons on a finer mesh, with the empty bands raised by HSE06's shift. Tauc's line is fitted where α is 30,000 to 200,000 per cm, and no gap is given where it ends well below the cells' lowest transitions. The index is at 633 nm, from ε∞ in a finite field, with that spectrum's dispersion.", "check_against_measurements": {"summary": "Against measurements on dense films and bulk glasses of oxides and oxynitrides, this method's mean error, and its root-mean-square error in a change, were: density 1% low and 5% (45 cases); Young's modulus 18% low and 21% (29 cases); index 1% high and 3% (34 cases); dielectric constant κ 3% low and 37% (76 cases); Tauc gap 13% low and 23% (31 cases, and 1 with no value). Over amorphous materials of all sorts, they were 1% high and 2% for 50 bond lengths, and 1% high and 13% for 53 coordination numbers. No formation energy or thermal conductivity was compared.", "properties": {"density": {"bar": "met", "least_change_taken_as_resolved": "12%"}, "Young's modulus": {"bar": "missed, with an error in a change of 21% (23% among films), against a bar of 11% and 64% for predicting no change", "least_change_taken_as_resolved": "26%"}, "refractive index": {"bar": "missed, with an error in a change of 4.1% among films, against a bar of 3.5% and 19% for predicting no change", "least_change_taken_as_resolved": "7%"}, "dielectric constant κ": {"bar": "missed, with an error in a change of 37% (45% among films), against a bar of 15% and 90% for predicting no change", "least_change_taken_as_resolved": "57%"}, "Tauc gap": {"bar": "missed, with an error in a change of 23%, against a bar of 9% and 39% for predicting no change", "least_change_taken_as_resolved": "26%"}, "mean bond length": {"bar": "missed, with an error in a change of 2.7% among films, against a bar of 2% and 22% for predicting no change", "least_change_taken_as_resolved": "4%"}, "mean coordination number": {"bar": "missed, with an error in a change of 13% (15% among films), against a bar of 10% and 69% for predicting no change", "least_change_taken_as_resolved": "17%"}}}, "atoms_in_the_cell": {"Hf": 6, "Mg": 8, "O": 63, "Sr": 9, "Ti": 17}, "density_g_per_cm3": 4.736, "youngs_modulus_gpa": 76.157, "mean_coordination": 5.825, "mean_bond_length_angstrom": 2.157, "formation_energy_ev_per_atom": -3.357, "static_dielectric_constant": 16.164, "refractive_index": 2.009, "tauc_gap_ev": 4.577, "bulk_modulus_gpa": 74.844, "shear_modulus_gpa": 28.622, "electronic_dielectric_constant": 3.882, "hse06_gap_between_levels_at_gamma_ev": 4.179, "failures": [], "structure_from_the_learned_potential": {"cubic_cell_side_angstrom": 11.119, "positions_angstrom": {"Hf": [[0.606, 2.631, 6.132], [1.474, 0.244, 2.459], [4.32, 3.069, 6.992], [2.7, 6.721, 10.529], [9.019, 0.141, 7.05], [5.064, 4.553, 10.135]], "Mg": [[4.296, 10.262, 2.251], [10.113, 0.69, 4.305], [4.858, 6.354, 7.294], [7.656, 2.385, 5.831], [1.532, 4.189, 8.898], [4.866, 7.16, 1.877], [0.806, 9.889, 6.385], [8.205, 8.162, 8.951]], "O": [[0.922, 9.339, 2.651], [1.111, 7.532, 0.498], [6.852, 7.125, 2.041], [2.64, 9.87, 5.549], [2.583, 10.388, 0.973], [8.937, 4.85, 1.488], [3.26, 5.154, 9.324], [1.222, 6.716, 3.493], [9.894, 2.351, 0.788], [0.763, 4.221, 10.986], [6.601, 4.217, 0.246], [5.673, 9.334, 5.026], [11.001, 3.747, 7.739], [1.136, 6.469, 8.996], [10.375, 1.182, 8.35], [7.501, 1.889, 0.785], [10.543, 0.299, 2.351], [3.088, 6.401, 1.428], [1.593, 2.064, 1.512], [4.065, 1.187, 6.246], [4.934, 6.493, 10.805], [8.172, 9.831, 8.036], [3.347, 8.439, 9.794], [5.894, 3.216, 5.681], [10.055, 8.069, 9.535], [3.691, 7.615, 6.325], [1.412, 0.747, 6.862], [7.356, 8.252, 10.715], [3.524, 8.578, 3.034], [8.954, 3.813, 9.749], [4.927, 9.008, 0.779], [3.905, 3.338, 0.227], [8.465, 3.938, 6.842], [5.371, 9.996, 9.575], [4.884, 6.612, 3.954], [1.782, 2.302, 9.633], [6.781, 4.467, 3.412], [8.285, 1.036, 3.384], [1.015, 1.058, 4.396], [0.394, 0.532, 10.585], [10.108, 10.247, 5.606], [2.332, 3.344, 7.129], [5.883, 7.726, 8.373], [5.839, 0.145, 2.853], [4.111, 3.926, 3.548], [4.751, 2.569, 8.982], [7.924, 1.688, 7.958], [3.254, 0.414, 3.422], [7.427, 0.328, 5.715], [5.918, 4.844, 8.329], [2.972, 0.126, 9.332], [8.486, 6.677, 7.758], [7.975, 9.333, 3.363], [8.447, 10.439, 0.784], [9.432, 7.859, 1.526], [9.757, 1.921, 5.836], [0.938, 3.916, 4.757], [4.595, 0.746, 0.167], [0.232, 7.878, 6.554], [8.745, 6.472, 4.153], [0.847, 9.758, 8.456], [6.479, 6.064, 5.998], [4.077, 4.93, 6.149]], "Sr": [[1.767, 5.856, 5.928], [7.706, 8.09, 5.81], [5.443, 2.483, 2.086], [10.372, 8.222, 3.993], [10.304, 6.068, 10.927], [4.41, 9.873, 7.407], [10.859, 9.533, 0.291], [1.964, 4.348, 2.561], [7.073, 0.395, 9.961]], "Ti": [[4.286, 8.162, 4.706], [3.758, 10.139, 10.69], [5.615, 8.173, 10.112], [8.294, 3.539, 0.35], [7.887, 8.617, 1.493], [3.605, 1.894, 10.249], [0.531, 2.425, 0.112], [7.432, 5.335, 7.317], [1.062, 0.522, 8.874], [2.717, 0.492, 5.224], [1.922, 7.772, 2.273], [0.285, 7.958, 8.36], [5.248, 4.751, 4.601], [6.968, 10.712, 4.05], [8.894, 0.877, 1.674], [9.37, 2.939, 8.17], [7.895, 5.745, 2.814]]}}, "structure_relaxed_by_dft": {"cubic_cell_side_angstrom": 11.076, "positions_angstrom": {"Hf": [[0.613, 2.572, 6.156], [1.468, 0.242, 2.471], [4.364, 3.093, 6.997], [2.65, 6.646, 10.508], [8.915, 0.175, 6.986], [5.013, 4.489, 10.117]], "Mg": [[4.288, 10.267, 2.166], [10.102, 0.713, 4.281], [4.829, 6.338, 7.272], [7.717, 2.502, 5.288], [1.515, 4.14, 8.856], [4.836, 7.146, 1.907], [0.849, 9.877, 6.311], [8.134, 8.11, 8.891]], "O": [[0.907, 9.318, 2.667], [1.071, 7.481, 0.523], [6.822, 7.094, 2.071], [2.717, 9.835, 5.447], [2.511, 10.311, 0.937], [8.936, 4.853, 1.472], [3.217, 5.096, 9.298], [1.25, 6.713, 3.529], [9.822, 2.338, 0.797], [0.743, 4.213, 10.916], [6.587, 4.248, 0.231], [5.682, 9.325, 5.054], [10.948, 3.786, 7.698], [1.108, 6.471, 8.957], [10.512, 1.24, 8.09], [7.428, 1.923, 0.85], [10.482, 0.322, 2.348], [3.067, 6.372, 1.453], [1.56, 2.035, 1.469], [4.131, 1.196, 6.218], [4.88, 6.43, 10.773], [8.108, 9.674, 7.79], [3.3, 8.357, 9.764], [5.854, 3.197, 5.588], [10.002, 8.122, 9.466], [3.688, 7.623, 6.331], [1.539, 0.721, 6.782], [7.342, 8.217, 10.69], [3.524, 8.583, 3.007], [8.923, 3.871, 9.704], [4.914, 8.941, 0.779], [3.887, 3.304, 0.278], [8.302, 3.781, 6.812], [5.328, 9.909, 9.542], [4.894, 6.647, 3.978], [1.79, 2.277, 9.602], [6.839, 4.392, 3.451], [8.24, 1.19, 3.454], [1.039, 1.038, 4.374], [0.284, 0.553, 10.464], [10.092, 10.259, 5.578], [2.361, 3.298, 7.122], [5.912, 7.63, 8.369], [5.871, 0.094, 2.83], [4.087, 4.0, 3.475], [4.729, 2.494, 9.005], [8.058, 1.547, 8.287], [3.295, 0.495, 3.344], [7.344, 0.47, 5.72], [5.772, 4.703, 8.238], [2.979, 0.108, 9.292], [8.464, 6.516, 7.832], [7.97, 9.323, 3.41], [8.372, 10.42, 0.84], [9.389, 7.838, 1.532], [9.693, 1.953, 5.762], [0.93, 3.859, 4.762], [4.556, 0.68, 0.247], [0.219, 7.876, 6.489], [8.745, 6.426, 4.143], [0.895, 9.733, 8.378], [6.471, 5.996, 6.006], [4.049, 4.927, 6.106]], "Sr": [[1.714, 5.813, 5.923], [7.704, 7.996, 5.821], [5.366, 2.436, 2.146], [10.333, 8.211, 3.986], [10.219, 6.062, 10.788], [4.489, 9.909, 7.352], [10.803, 9.515, 0.306], [1.902, 4.333, 2.55], [6.954, 0.385, 10.08]], "Ti": [[4.243, 8.189, 4.709], [3.684, 10.034, 10.61], [5.592, 8.1, 10.107], [8.264, 3.548, 0.346], [7.843, 8.595, 1.512], [3.579, 1.842, 10.269], [0.497, 2.409, 0.081], [7.362, 5.229, 7.339], [1.068, 0.535, 8.793], [2.788, 0.522, 5.18], [1.918, 7.753, 2.274], [0.282, 7.965, 8.298], [5.223, 4.762, 4.581], [6.916, 10.652, 4.11], [8.814, 0.918, 1.726], [9.316, 2.936, 8.132], [7.89, 5.712, 2.802]]}}, "run_times": ["melt and quench on the learned potential PET-MAD-S 1.6 (with VASP's single points, to correct its pressure), 6 runs (98 to 103 atoms): 4,905 to 8,143 s each on 4 vCPUs (AMD EPYC).", "r²SCAN+rVV10 relaxation in VASP, 6 runs (98 to 103 atoms): 570 to 2,760 s each on 16 vCPUs (AMD EPYC).", "r²SCAN response to a field in VASP, 4 runs (98 to 103 atoms): 1,419 to 2,105 s each on 16 vCPUs (AMD EPYC, Intel Xeon).", "r²SCAN+rVV10 force constants in VASP, 4 runs (98 to 103 atoms): 874 to 2,634 s each on 16 vCPUs (AMD EPYC).", "r²SCAN+rVV10 elastic constants in VASP, 6 runs (98 to 103 atoms): 998 to 1,639 s each on 16 vCPUs (AMD EPYC, Intel Xeon).", "HSE06 levels in VASP, 4 runs (98 to 103 atoms): 266 to 396 s each on 16 vCPUs (AMD EPYC).", "r²SCAN optical spectrum in VASP, 4 runs (98 to 103 atoms): 779 to 987 s each on 16 vCPUs (AMD EPYC)."]}